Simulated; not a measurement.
{"formula": "CsSCN", "space_group": "Pnma", "property": "refractive index and optical absorption", "method": {"name": "r²SCAN+rVV10 by independent particles, moved to HSE06's gap, without excitons, local fields, phonons or spin–orbit coupling", "program": "dft", "known_error": "In our tests on 54 crystals with direct gaps over 1.2 eV, it missed the refractive index measured below the gap by 3% on average, while Abbe numbers were about a quarter too high, and absorption near the edge was often only half the measured."}, "notes": ["Local fields, which are strong in a molecule or a molecular ion, would lower the index most along its bonds, and can halve the birefringence.", "Coordinates of k are in the reciprocal axes of the conventional cell.", "The remaining notes are on the crystal's structure and ground state.", "The gap in r²SCAN+rVV10 is typically 20 to 30% too narrow, by our tests."], "structure": {"cell": {"a": 7.885, "b": 6.186, "c": 8.346}, "sites": [["Cs", "4c", 0.1768, 0.25, 0.1094], ["C", "4c", 0.1697, 0.25, 0.5605], ["N", "4c", 0.2845, 0.25, 0.4698], ["S", "4c", 0.0153, 0.25, 0.6906]], "relaxed_in": "r²SCAN+rVV10", "starting_structure": "a calculated one from the Materials Project"}, "values": {"refractive_index_at_long_wavelengths": 1.78, "electronic_permittivity": 3.16, "refractive_index_at_589_nm": 1.82, "refractive_index_at_589_nm_by_polarisation": {"along a": 1.94, "along b": 1.64, "along c": 1.87}, "birefringence_at_long_wavelengths": 0.267, "birefringence_at_589_nm": 0.298, "abbe_number": 28, "onset_of_direct_absorption_at_1_per_μm_eV": 5.45, "onset_above_band_gap_eV": 0.0, "onset_of_direct_absorption_at_10_per_μm_eV": 5.5, "direct_absorption_at_589_nm_per_μm": 0, "efficiency_of_an_ideal_solar_cell_0.5_μm_thick_by_direct_absorption_percent": 0.0}, "ground_state": {"method": "r²SCAN+rVV10", "program": "dft", "energy_above_hull_meV_per_atom": 9, "magnetic_order": "none"}, "notes_on_the_results": {"notes": ["Every transition is moved up by 0.79 eV, which makes the least direct gap 5.45 eV, as in HSE06. That is also its band gap.", "The transition across r²SCAN+rVV10's least direct gap, at a point near k = (0, 0.2, 0.5), is allowed: its Kane energy 2|p|²/m is 1.58 eV, as a mean over polarisations (4.5 along a, 0.01 along b and 0.18 along c). Several states lie at each end, and the Kane energy is summed over those at one end.", "Some polarisation reaches 1 per μm at 5.45 eV, and at 5.67 eV all of them do, a spread of 0.21 eV. By axis, it is first reached at 5.45 eV along a, 5.67 eV along b and 5.50 eV along c.", "Up to 12 eV, the mean ε₂, smoothed, has peaks of 7.7 at 6.6 eV and 3.1 at 10.6 eV.", "The onsets share the error of HSE06's gap. In our tests on crystals other than halides to which it gave 4 to 6 eV, HSE06 missed 14 measured band gaps by 0.4 eV on average, nearly always too narrow, and 28 edges of absorption by as much, either way."]}, "run_times": {"this_property": ["HSE06 single point with band energies (16 atoms, 3×3×3 k-mesh, bands at 9 k-points): 23 s on 16 vCPUs (AMD EPYC).", "r²SCAN+rVV10 single point with independent-particle optics, 2 runs (16 atoms, 48 k-points): 36 s (1 k-point for the optics, 42 empty bands) and 5.6 min (74 empty bands) on 4 vCPUs (AMD EPYC).", "Together these used 31 vCPU-minutes."]}}